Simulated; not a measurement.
{"formula": "MgSnSb2", "space_group": "I-42d", "property": "point defect", "of": {"defect": "Li on Mg's site"}, "method": {"name": "r²SCAN+rVV10 supercell at one k-point, searched from several starting structures in PBEsol, corrected for its size, and set against HSE06's band edges", "program": "VASP 6.6.1, with our DFT code for the band edges and the permittivity, and pydefect 0.10.1 for the correction", "known_error": "Twenty-four acceptors' levels were 0.26 eV from measured ones on average, and mostly too deep; formation energies were 0.5 eV off for Schottky and Frenkel pairs, nearly all in halides, and a like calculation of neutral oxygen vacancies was 0.8 eV off."}, "notes": ["Charges from +1 to −1 were calculated, in a supercell of 48 atoms whose images lie 12.2 Å apart. There, at one mean-value k-point, away from Γ, VASP relaxed eight defect structures with PBEsol, and then, with r²SCAN+rVV10, the best at each charge that the defect held. A relaxation stops, often at its first step in the second functional, once it is predicted to gain under 4 meV more in the first or 8 meV in the second, and that gain is counted. One that runs out of steps may have up to 50 meV left. The size correction (after Kumagai and Oba) uses a static permittivity of 13.3 to 14.1 by axis.", "Only the nearest neighbours are listed, so longer bonds may be left out.", "The remaining notes are on the crystal's structure and ground state.", "Without spin–orbit coupling, a narrow gap in r²SCAN+rVV10 of a compound of Sb, Te, Hg or Tl can be too wide as well as too narrow.", "With spin–orbit coupling a gap in r²SCAN+rVV10 is usually too narrow, so it needn't be nearer the real one than the gap without."], "structure": {"cell": {"a": 6.538, "c": 12.842}, "sites": [["Mg", "4a", 0, 0, 0], ["Sn", "4b", 0, 0, 0.5], ["Sb", "8d", 0.249, 0.25, 0.125]], "relaxed_in": "r²SCAN+rVV10", "starting_structure": "a calculated one, made by putting other elements into a structure from the Materials Project or the Crystallography Open Database and relaxing it with the learned potential PET-OMat"}, "values": {"host_band_gap_eV": 1.02, "stable_charges": [0, -1], "transition_levels": [{"charges": "0/-1", "above_valence_band_eV": 0.02, "below_conduction_band_eV": 1.0, "kind": "shallow acceptor"}], "formation_energy_with_fermi_level_at_valence_band_top_eV": {"0": 1.17, "-1": 1.19}, "formation_energy_with_fermi_level_in_mid_gap_eV": 0.68, "growth_for_these_energies": {"favours_the_defect": "most", "chemical_potentials_from_elements_at_0_K_eV": {"Li": -1.23, "Mg": -0.82}, "in_equilibrium_with": ["the phases into which the crystal would decompose, in its place", "elemental Sb", "solid Mg₃Sb₂ from the Materials Project", "solid LiMgSb from the Materials Project"]}}, "ground_state": {"method": "r²SCAN+rVV10", "program": "our DFT code", "energy_above_hull_meV_per_atom": 22, "magnetic_order": "none"}, "notes_on_the_results": {"notes": ["Aligned by the mean electrostatic potential, HSE06's valence-band top lies 0.16 eV below r²SCAN+rVV10's, and its conduction-band bottom 0.08 eV above r²SCAN+rVV10's, whose gap is 0.78 eV with the supercell's settings. These values leave out spin–orbit coupling, which narrows the ground state's gap by 0.18 eV. Unless it is said below, a deep level stays put while those edges move, so its depth changes by that edge's shift.", "The level (0/−1) is shallow: no deeper state of its hole was found by a search that began in PBEsol, and a hydrogen-like model with a calculated band mass of 0.28 free-electron masses binds it by roughly 0.02 eV.", "At a charge of −1, it has 4 Sb at 2.68 Å, where Mg had 4 Sb at 2.81 Å.", "These energies put the crystal 22 meV per atom above its competing phases of other formulas, which is within the functional's error, so it is taken as level with them, which narrows the chemical potentials' range or fixes them."]}, "run_times": {"this_property": ["Our DFT code, r²SCAN single point, 2 runs (8 atoms): 6 s (32 k-points) and 10 s (147 k-points) on 4 vCPUs.", "Our DFT code, r²SCAN single point with band energies, 3 runs (8 atoms, 75 k-points): from 5 s (bands at 4 k-points) to 23 s (bands at 61 k-points) on 4 vCPUs, summing to 37 s.", "Our DFT code, HSE06 single point with band energies (8 atoms, 75 k-points, bands at 2 k-points): 45 s on 16 vCPUs (AMD EPYC).", "Our DFT code, r²SCAN DFPT Γ-point phonons, permittivity and Born charges with their ground state (8 atoms, 75 k-points, further k-points of its own for the field's response): 1.9 min on 4 vCPUs (AMD EPYC 9R45).", "pydefect, finite-size charge corrections, 7 runs: 2 to 3 s each on 4 vCPUs (AMD EPYC), summing to 16 s.", "Its runs, timed or not, include those on the perfect crystal, and any on an element, but not those behind its hull of competing phases."]}}